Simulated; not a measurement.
{"formula": "Rb2Ta3Cl9", "space_group": "C2/m", "property": "relaxed structure and formation energy", "method": {"name": "r²SCAN+rVV10", "program": "dft"}, "notes": ["The values with spin–orbit coupling rest on a further run, with no atom moved. All the others leave it out.", "The hull is built from a list of measured and predicted phases of these elements, in the same method. Most of those were relaxed by a learned potential and then loosely by DFT, which in a few left the potential's cell as it was.", "In our tests the cohesive energies of 22 transition metals missed by 0.4 eV per atom on average, and a compound carries its elements' errors in proportion.", "A label such as Ta1 counts that element's sites, in the structure's order.", "The formation energy is relative to bcc Rb, bcc Ta and Cl₂ molecules.", "Our list of phases has no other structure of this formula, so none was compared.", "The gap of a halide in r²SCAN+rVV10 is typically 25 to 35% too narrow, by our tests."], "structure": {"cell": {"a": 10.657, "b": 15.983, "c": 9.671, "beta": 118.06}, "sites": [["Rb", "8j", 0.1, 0.1544, 0.3233], ["Ta", "4i", 0.3991, 0, 0.1352], ["Ta", "8j", 0.1353, 0.41, 0.1396], ["Cl", "4g", 0, 0.2842, 0], ["Cl", "4i", 0.1729, 0, 0.6647], ["Cl", "4i", 0.2707, 0, 0.3009], ["Cl", "8j", 0.041, 0.3913, 0.326], ["Cl", "8j", 0.1921, 0.2049, 0.6826], ["Cl", "8j", 0.2181, 0.1086, 0.9944]], "relaxed_in": "r²SCAN+rVV10", "before_relaxation": {"source": "a calculated one from the Alexandria database", "space_group": "C2/m", "cell": {"a": 10.519, "b": 17.41, "c": 9.999, "beta": 115.81}, "sites": [["Rb", "8j", 0.1095, 0.1596, 0.3217], ["Ta", "4i", 0.3827, 0, 0.1197], ["Ta", "8j", 0.1288, 0.4166, 0.1378], ["Cl", "4g", 0, 0.3005, 0], ["Cl", "4i", 0.1907, 0, 0.6722], ["Cl", "4i", 0.2341, 0, 0.2686], ["Cl", "8j", 0.0144, 0.4005, 0.3059], ["Cl", "8j", 0.2047, 0.1894, 0.683], ["Cl", "8j", 0.2071, 0.1005, 0.9786]]}}, "values": {"formation_energy_eV_per_atom": -1.812, "energy_above_hull_meV_per_atom": 0, "cohesive_energy_eV_per_atom": 4.56, "band_gap_eV": 1.47, "gap_is_direct": false, "least_direct_gap_eV": 1.52, "density_g_per_cm3": 4.72, "volume_Å3_per_atom": 25.96, "magnetic_order": "none", "formation_energy_with_spin_orbit_eV_per_atom": -1.808, "band_gap_with_spin_orbit_eV": 1.37, "least_direct_gap_with_spin_orbit_eV": 1.42, "dimensions_of_bonding": 3, "is_polar": false, "nearest_neighbours_Å": {"Ta–Cl": 2.46, "Rb–Cl": 3.13}, "neighbours": {"Rb": "11 Cl at 3.13 to 4.00 Å [1 more Cl at 4.74 Å]", "Ta1 and Ta2": "5 Cl at 2.46 to 2.59 Å and 4 Ta at 2.88 to 2.89 Å", "Cl1 and Cl4": "2 Ta at 2.46 to 2.47 Å (71 to 72° apart) and 2 Rb at 3.48 to 3.84 Å", "Cl2": "2 Ta at 2.49 Å (71° apart) and 4 Rb (2 at 3.86 and 2 at 3.90 Å)", "Cl3": "1 Ta at 2.55 Å and 2 Rb at 3.13 Å", "Cl5": "1 Ta at 2.59 Å and 3 Rb (1 at 3.18, 1 at 3.19 and 1 at 3.24 Å)", "Cl6": "2 Ta at 2.47 Å (72° apart) and 1 Rb at 3.42 Å"}, "lowest_mixture_of_other_formulas": [{"formula": "Ta3Cl7", "space_group": "Cmce", "share_of_atoms": 0.714, "formation_energy_eV_per_atom": -1.56, "structure_is_by_analogy": true}, {"formula": "RbCl", "space_group": "Pm-3m", "share_of_atoms": 0.286, "formation_energy_eV_per_atom": -2.282, "structure_is_from": "the Materials Project"}], "energy_above_that_mixture_meV_per_atom": -45}, "notes_on_the_results": {"notes": ["DFT reaches this structure both by itself and after a learned potential has taken the relaxation's first steps. No distortion of lower symmetry was looked for, except any that an order of spins or orbitals brings, so the crystal may be unstable against one.", "Through its 5 Cl, each Ta shares corners with 4 Ta (Ta–Cl–Ta 71 to 72°). That count leaves out Rb.", "The RbCl in the mixture lies 5 meV per atom below its usual form, which is in space group Fm-3m (COD 9009736).", "No moments survive from a start with parallel spins.", "The band gap is indirect, from the zone-boundary point k = (0, 0, 0.5) to Γ. The least direct gap lies at Γ. Here k is in the reciprocal axes of the conventional cell."], "on_the_method": {"known_error": "On compounds with a large volume per atom in our tests, it missed measured formation enthalpies by 0.06 eV per atom and volumes by 1.7% on average. Its competing phases and elements may have used any of our builds. Put on one zero, their energies agreed within 0.13 meV per atom in nine of ten, but about one magnetic run in fifty ended in another state."}}, "run_times": {"relaxation_and_ground_state": ["The learned potential PET-MAD, first guess at the structure, which DFT may not use (28 atoms): 16 s on 4 vCPUs (AMD EPYC).", "r²SCAN+rVV10 single point, 3 runs (28 atoms): from 13 s (60 k-points) to 29 s (20 k-points, spin-polarised) on 16 vCPUs (Intel Xeon), summing to 64 s.", "r²SCAN+rVV10 single point (28 atoms, 8 k-points): 24 s on 4 vCPUs (Intel Xeon).", "r²SCAN+rVV10 relaxation, 4 runs (28 atoms): from 12 s (16 k-points, 2 steps) to 31 s (20 k-points, 7 steps) on 16 vCPUs (Intel Xeon), summing to 69 s.", "r²SCAN+rVV10 single point with band energies, 2 runs (28 atoms, 16 k-points): 14 s (bands at 10 k-points) and 24 s (bands at 57 k-points) on 16 vCPUs (Intel Xeon).", "r²SCAN+rVV10+SOC single point with band energies (28 atoms, 8 k-points, bands at 10 k-points): 29 s on 16 vCPUs (Intel Xeon).", "Together these used 56 vCPU-minutes."]}}